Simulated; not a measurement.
{"formula": "In3Te4", "space_group": "R-3m", "property": "dilute substitutional solute", "of": {"solute": "Cu"}, "method": {"name": "r²SCAN+rVV10 supercell, relaxed in a fixed cell and corrected for its strain", "program": "dft", "known_error": "In pure non-magnetic metals, plain r²SCAN missed 22 measured heats of solution by 0.13 eV on average and up to 0.5, 32 changes of volume by 0.6 Å³ and up to 3.8, with transition metals' the worst, and 18 bindings with a vacancy by 0.07 eV and up to 0.2, and all three heats at saturation were 0.3 to 0.7 eV too high; no compound was checked."}, "notes": ["One atom of Cu took the place of one of In or Te in a supercell of 49 atoms that repeats every 11.3 Å, and the atoms were relaxed in the fixed cell. Each of four unlike sites was calculated.", "An element's sites are numbered in the order in which the structure lists them.", "The values leave out spin–orbit coupling."], "values": {"replaces": "In", "site": ["In", "3a", 0, 0, 0], "heat_of_solution_from_its_element_eV": 0.58, "chemical_potential_of_the_replaced_atom_for_that_heat_from_its_element_eV": -0.52, "heat_of_solution_at_saturation_eV": 0.77, "change_of_volume_Å3_per_solute_atom": -2.2}, "structure": {"cell": {"a": 4.279, "c": 41.023}, "sites": [["In", "3a", 0, 0, 0], ["In", "6c", 0, 0, 0.4257], ["Te", "6c", 0, 0, 0.1279], ["Te", "6c", 0, 0, 0.2907]], "relaxed_in": "r²SCAN+rVV10", "starting_structure": "a calculated one from the Materials Project"}, "ground_state": {"method": "r²SCAN+rVV10", "program": "dft", "energy_above_hull_meV_per_atom": 23, "magnetic_order": "none"}, "notes_on_the_results": {"notes": ["Its heat of solution on In1 is 0.58 eV, counted from fcc Cu (space group Fm-3m). By these energies the host lies above a mixture of other phases, and so can't grow in equilibrium. The conditions that those would set stand in for its growth, with a chemical potential, counted from the element at 0 K, of −0.52 eV for In. The heat would be 0.72 eV on In2, 1.54 eV on Te1 and 2.15 eV on Te2. At saturation the heat on In1 is 0.77 eV, with chemical potentials, counted from the elements at 0 K, of −0.19 eV for Cu and −0.52 eV for In, in equilibrium with solid InTe (structure by analogy), solid In₇Te₁₀ from the Materials Project and solid CuIn₅Te₈ from the Materials Project. That heat depends on how stable solid InTe really is, for which only a predicted structure was used. The higher the heat at saturation, the less dissolves. The host lies 23 meV per atom above its competing phases of other formulas, and is taken as level with them for the chemical potentials, which is a convention: setting them by the host and some of those phases could move a heat by many times that much.", "With the Cu on In1, relaxing moves the nearest atoms: 6 Te by between 0.43 Å inwards and 0.29 Å outwards. The Cu ends 0.21 Å off the site, and as nearest neighbours has 6 Te at 2.62 to 3.48 Å. By the cell's stress and the host's bulk modulus, each atom of Cu would shrink the crystal by 2.2 Å³, or 7% of a mean atom's volume. One In lies 7.6 Å away, about as far as the supercell reaches, yet its bond to one Te, which is 5.2 Å from the defect, goes from 3.20 to 3.41 Å. So the distortion may be that of the defect and its copies together, and a lone one's may differ. The Cu has next to no moment.", "On In2 the Cu would change the volume by −4.0 Å³, ends 0.96 Å off the site, and has 3 Te at 2.49 Å. On Te1 it would change the volume by −6.0 Å³, ends 2.31 Å off the site, and has 4 In at 2.56 to 3.08 Å and 3 Te at 2.66 to 2.82 Å. On Te2 it would change the volume by +1.4 Å³, ends 0.91 Å off the site, and has 5 In at 2.70 to 2.79 Å and 1 Te at 2.86 Å.", "No site between the atoms was calculated. Each cell was relaxed again after the Cu had been pushed 0.3 Å off its place, so that no symmetry could hold it. That lowered the cell's energy by 0.08 eV for the lone Cu on In1, and the results above are for that form. A lower form may still have been missed. Zero-point motion and the entropy of vibrations are left out."]}, "run_times": {"this_property": ["Choice of a supercell: 3 s on 16 vCPUs (Intel Xeon).", "r²SCAN+rVV10 single point (7 atoms, 700 k-points): 28 s on 16 vCPUs (AMD EPYC).", "r²SCAN+rVV10 single point, 12 runs: from 28 s (7 atoms, 700 k-points) to 4.0 min (49 atoms, 100 k-points) on 16 vCPUs (AMD EPYC), summing to 27 min.", "r²SCAN+rVV10 relaxation in a fixed cell, 13 runs (49 atoms, 18 k-points): from 38 s (6 steps) to 4.9 min (17 steps) on 16 vCPUs (AMD EPYC), summing to 27 min.", "Together these used 14 vCPU-hours.", "Its runs, timed or not, include those on the perfect crystal, but not any shared ones behind its elements' energies and its competing phases."]}}